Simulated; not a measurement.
{"formula": "K5I4Cl", "space_group": "Immm", "property": "refractive index and optical absorption", "method": {"name": "r²SCAN with spin–orbit coupling, by independent particles, with the shift that would give HSE06's gap without the coupling, and without excitons, local fields or phonons", "program": "dft", "known_error": "In our tests it missed 15 measured gaps of compounds of Tl, Pb or Bi by 0.4 eV on average, mostly too low, and eight refractive indices were 4% too high."}, "notes": ["Each transition is smeared by 0.1 eV, which limits how well an onset is placed.", "The onsets rest on HSE06's gap, which is too narrow in such halides, and leave out excitons, which lower a real edge and so take back part of that error. In our tests on five, that gap lay from 1.5 eV under the measured edge of absorption to 0.3 above it.", "The remaining notes are on the crystal's structure and ground state.", "The gap of a halide in r²SCAN+rVV10 is typically 25 to 35% too narrow, by our tests.", "With spin–orbit coupling a gap in r²SCAN+rVV10 is usually too narrow, so it needn't be nearer the real one than the gap without."], "values": {"refractive_index_at_long_wavelengths": 1.7, "electronic_permittivity": 2.88, "refractive_index_at_589_nm": 1.73, "refractive_index_at_589_nm_by_polarisation": {"along a": 1.73, "along b": 1.73, "along c": 1.74}, "birefringence_at_long_wavelengths": 0.004, "birefringence_at_589_nm": 0.005, "abbe_number": 28, "onset_of_direct_absorption_at_1_per_μm_eV": 4.8, "onset_above_band_gap_eV": 0.09, "onset_of_direct_absorption_at_10_per_μm_eV": 5.87, "direct_absorption_at_589_nm_per_μm": 0, "efficiency_of_an_ideal_solar_cell_0.5_μm_thick_by_direct_absorption_percent": 0.0}, "structure": {"cell": {"a": 4.819, "b": 6.893, "c": 24.328}, "sites": [["K", "2a", 0, 0, 0], ["K", "4i", 0, 0, 0.2035], ["K", "4i", 0, 0, 0.4132], ["I", "4j", 0.5, 0, 0.0999], ["I", "4j", 0.5, 0, 0.3068], ["Cl", "2d", 0.5, 0, 0.5]], "relaxed_in": "r²SCAN+rVV10", "starting_structure": "a calculated one from the Alexandria database"}, "ground_state": {"method": "r²SCAN+rVV10", "program": "dft", "energy_above_hull_meV_per_atom": 17, "magnetic_order": "none"}, "notes_on_the_results": {"notes": ["Every transition is moved up by 0.38 eV, which without the coupling would make the least direct gap 4.98 eV, as in HSE06. The coupling narrows r²SCAN's least direct gap by 0.27 eV, to 4.32 eV, which the shift makes 4.71 eV. It narrows r²SCAN's band gap by 0.27 eV, and the same change turns the 4.98 eV in HSE06 into 4.71 eV.", "Some polarisation reaches 1 per μm at 4.74 eV, and at 4.85 eV all of them do, a spread of 0.11 eV. By axis, it is first reached at 4.74 eV along a, 4.80 eV along b and 4.85 eV along c.", "Up to 12 eV, the mean ε₂, smoothed by 0.1 eV, has peaks of 4.5 at 7.1 eV and 4.5 at 8.7 eV.", "Without the coupling, by the same functional and shift, absorption would reach 1 per μm at 5.06 eV, which is 0.08 eV above its band gap of 4.98 eV; the spread between polarisations would be 0.18 eV; the index at 589 nm would be 1.73; the Abbe number would be 29.0; a film's efficiency would be 0.0%."]}, "run_times": {"this_property": ["r²SCAN single point, 2 runs (10 atoms): 10 s (25 k-points) and 18 s (96 k-points) on 4 vCPUs (Intel Xeon).", "r²SCAN single point with band energies (10 atoms, 25 k-points, bands at 59 k-points): 10 s on 16 vCPUs (Intel Xeon).", "r²SCAN single point with band energies (10 atoms, 25 k-points, bands at 4 k-points): 12 s on 4 vCPUs (Intel Xeon).", "HSE06 single point with band energies (10 atoms, 15 k-points, bands at 5 k-points): 15 s on 16 vCPUs (Intel Xeon).", "r²SCAN+SOC single point with band energies (10 atoms, 25 k-points, with a search for the band edges over many further k-points): 18 s on 16 vCPUs (Intel Xeon).", "r²SCAN+SOC single point with independent-particle optics (10 atoms, 64 k-points, 1,728-point k-mesh for the optics, 256 bands): 11 min on 16 vCPUs (Intel Xeon).", "r²SCAN single point with independent-particle optics (10 atoms, 64 k-points, 1,728-point k-mesh for the optics, 128 bands): 1.7 min on 16 vCPUs (Intel Xeon).", "r²SCAN single point with independent-particle optics (10 atoms, 40 k-points, 20-point k-mesh for the optics, 128 bands, k·p interpolation between the k-points): 1.8 min on 4 vCPUs (Intel Xeon).", "Together these used 3.7 vCPU-hours."]}}